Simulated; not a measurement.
{"film": "amorphous Ga₂O₃", "defect": "an oxygen vacancy", "series": "Oxygen vacancies in amorphous Ga₂O₃, from site to site", "method": "Plane-wave PAW DFT in our DFT code, at the one k-point (¼, ¼, ¼) and at the film's own fixed lattice. r²SCAN found the structures, with the middle of a smooth cutoff at 330 eV in the searches and then at 540 eV. HSE06, DD-PBE0 and HISS are single points at those structures, at 510 eV. DD-PBE0 has 1/ε∞ = 0.307 of exact exchange, by the film's calculated ε∞, and HISS is a double range-separated hybrid. An even number of electrons was relaxed without spin, and then tested for a lower magnetic state in r²SCAN, but in the hybrids only at saddles with a narrow gap. \"HSE06, relaxed\" is no single point, but has each structure converged again in HSE06. At each charge DFT relaxed starting structures about the site, and for a full shell that stayed there a learned potential proposed more. The lowest form at the site was taken, which needn't be the lowest in the cell. Where hops were searched, it then settled, step by step, into any lower minimum that it reaches with its electrons kept, either over less than 0.2 eV or, if that minimum is no hop away, by a way no higher than its lowest hop. Values are for the settled form unless they say otherwise. A vacancy lies at that O site of the perfect film which is left over when all O are matched to those by the least movement, so it can move while trapped electrons stay on some of the same metals. An ionised one often settles at another site, and its main level then includes that move. Annealing, which wasn't done, would let an ionised one find lower sites and the glass close up further about it, and so raise its levels. A formation energy has the Fermi level at the conduction edge, counts O from ½O₂ and H from ½H₂ at rest, and has Kumagai and Oba's correction for a charge's images. A level (q/q′) is the Fermi level at which those charges tie. Levels are counted from the same method's conduction edge in the perfect cell, with its atoms at rest, so a negative one is in the gap and a positive one in the band. That edge is at Γ, from a 2×2×2 mesh. Electrons that spread over more than a quarter of the atoms are the band's, and give no value. Atoms' shares and charges, lengths and harmonic wavenumbers are r²SCAN's. A free energy adds the ideal gas and three modes for each atom that comes or goes, and no other change in the film's vibrations or edges. To see whether the glass itself had relaxed, each full shell's form was undone, with any missing O put back in the best of up to 25 holes. A form one hop away wasn't, and may include such a gain. It's the end of one of the lowest few hops, and others may end lower. In, Ga and Zn count as bonded to O within 2.65, 2.35 and 2.5 Å, and to H within 2.45, 2.2 and 2.25. A bond to O is broken or made if it passes that by 0.15 Å on both sides. Coordinates are in Å from the O, the vacant site, the H or the middle of two H.", "film's_making": "The film is modelled by 8 cubic, periodic and stoichiometric cells of 180 atoms, with no surface and no hydrogen of their own. A learned potential cooled each from a melt, at 10 K/ps from 1,900 to 700 K, at no pressure. r²SCAN relaxed the cells to zero pressure, though a cube keeps a shear stress of about 1 GPa, and aged them: it put a vacancy (neutral, and +2) or a proton at each O, or a hydride beside each metal atom, relaxed, undid that and relaxed again, and kept any form that was over 0.04 eV lower with no O–O or metal–metal bond. A wider search can still find lower ones. A sputtered or ALD film isn't made so, and its structure may differ.", "known_errors": "At 34 sites r²SCAN's search was repeated with twice the effort and another seed. Of their 60 forms, 49 kept their energy within 0.05 eV. Seven came out lower, by up to 0.4 eV (about 30% of r²SCAN's gap), and four higher, by up to 0.75. Forms in five compositions were relaxed again in cells eight times as large, in r²SCAN at the lower cutoff and with no new search. Some bare vacancies then gave their electrons to the band, and fell by 0.4 to 1.5 eV (30% of r²SCAN's gap or more), so the small cell can hold forms that a film wouldn't. They were all three neutral ones whose filled level lay within 0.3 eV of the conduction edge, three of 13 from there to 0.7, and seven of nine at +1 within 0.6, but none of 13 deeper forms. With electrons kept at the defect, 39 levels moved by 0.05 eV (root mean square; 4% of that gap), and 81 formation energies by 0.06, but 20 others, in which more than five atoms move over 0.5 Å, by 0.18 (15%). At the same structures, 16 r²SCAN levels differed in VASP by 0.04 eV, and 40 formation energies by 0.07 (root mean squares; 3 and 5% of the gap). From each method's conduction edge, 29 levels lay on average 0.57 eV higher in r²SCAN than in the RPA with G₀W₀'s edge, and 0.40 higher in HSE06 (19 and 14% of G₀W₀'s gap). DD-PBE0's and HISS's differed from the RPA's by 2 and 5% of it (root mean squares), though their gaps are 17% wider. Where the ionised vacancy barely stays at its site, how far it settles depends on the search. ", "lab_check": "We found no measured thermodynamic level or formation energy of this defect in an amorphous film, so those and their trends with composition are unchecked. In crystalline ZnO, each method makes the vacancy deep, with no stable +1 charge, as is observed. Its filled level's depth there was 32% (1.0 eV) less than its absorption peak's energy in HSE06, which misses our bar of 0.8 eV, and 9 to 11% less in DD-PBE0 and HISS. With no bar set, 53 neutral vacancies' filled levels in amorphous InGaZnO₄ were compared with the mean optical depths of states in two sorts of transistor, which were put down to vacancies only by comparison with DFT. On average HSE06's were 17 and 31% too shallow, DD-PBE0's 36 and 13% too deep, and HISS's within 15%. HSE06's gap of amorphous InGaZnO₄ is 21% under measured ones, and DD-PBE0's and HISS's are 8 to 9% over.", "cell": {"atoms": "Ga72 O108", "side_Å": 12.82, "film's_density_g/cm³": 5.26}, "site": "cell 4, site 93 (Ga4), an O that was chosen at random, apart from its cell's others", "that_O_in_the_perfect_film": {"its_metals_(and_how_many_O_each_has)": "Ga at 1.86 Å (4 O), Ga at 1.94 Å (5 O), Ga at 2.05 Å (5 O), Ga at 2.08 Å (6 O)", "Bader_charge_e": -1.33, "electron's_potential_energy_over_the_mean_at_O_eV": -0.29, "atoms_within_3.5_Å_xyz": "O 0.00 0.00 0.00; Ga 0.81 1.53 0.67; Ga 0.74 -1.55 0.91; Ga -1.79 0.89 -0.45; Ga 0.20 -0.84 -1.89; O 1.53 -1.75 -0.84; O -0.91 2.25 0.68; O -1.47 0.01 -2.10; O -0.79 -1.19 2.27; O 1.14 0.87 -2.38; O 1.27 1.08 2.41; O -3.01 -0.11 0.48; O -0.97 -2.62 -1.74; O 2.05 2.60 0.02; Ga -2.50 -0.43 2.24; O 2.28 -1.59 1.94; O 0.00 -3.25 0.99"}, "cell's_gap_eV": {"r²SCAN": 2.46, "HSE06": 3.62, "DD-PBE0": 4.93, "HISS": 4.68, "HSE06, relaxed": 3.64}, "calculated_static_permittivity_in_the_correction": 11.1, "charges": [{"charge": "+2", "starting_structures": "29, of which 9 went to another place or bonding", "has_settled_at_another_O_site": {"its_metals_(and_how_many_O_each_has)": "Ga at 1.91 Å (6 O), Ga at 1.92 Å (6 O), Ga at 1.93 Å (5 O)", "Bader_charge_e": -1.35, "electron's_potential_energy_over_the_mean_at_O_eV": 0.71}, "from_the_chosen_site_Å": 2.47, "film's_change": {"furthest_move": "O by 1.73 Å", "move_over_0.5_Å": "3 O", "bonds_broken": "2 Ga–O", "bonds_made": "2 Ga–O"}, "atoms_within_3.5_Å_xyz": "O -0.90 1.31 0.66; Ga 1.07 -1.05 -1.47; Ga -1.55 0.97 -1.11; Ga -0.88 0.18 2.12; O -0.44 0.03 -2.33; O 1.98 0.60 -1.30; O -0.06 -2.35 -0.71; Ga -1.70 -2.08 0.15; O -2.49 -0.81 -0.85; O -1.55 -1.49 1.86; O 0.80 0.11 2.85; O 2.53 -1.58 -0.26; Ga 1.27 2.23 -1.68; O -0.55 2.63 -1.53; Ga 3.37 0.05 -0.03; Ga -0.67 3.07 1.30; O 2.90 1.32 1.29", "formation_energy_eV": {"r²SCAN": 3.88, "HSE06": 4.17, "DD-PBE0": 5.31, "HISS": 5.18, "HSE06, relaxed": 4.21}, "of_which_the_images'_correction_in_r²SCAN_eV": 0.49, "formation_energy_at_the_chosen_site,_before_it_settles_eV": {"r²SCAN": 4.65, "HSE06": 4.87, "DD-PBE0": 5.92, "HISS": 5.68, "HSE06, relaxed": 4.92}}, {"charge": "+1", "starting_structures": "4, of which 1 gave electrons to the conduction band", "trapped_electrons": {"of_the_highest_filled_level": "Ga with 3 O has 34% (and gains 0.52 e), Ga with 4 O has 6% (and gains 0.13 e)", "closest_of_those_metals": "Ga–Ga at 2.97 Å, against 3.08 in the perfect film"}, "film's_change": {"furthest_move": "O by 0.89 Å", "move_over_0.5_Å": "1 O", "bonds_made": "1 Ga–O"}, "trapped_electrons'_Kohn–Sham_level_eV": {"r²SCAN": -1.29, "HSE06": -1.92, "DD-PBE0": -3.06, "HISS": -2.58, "HSE06, relaxed": -1.89}, "formation_energy_eV": {"r²SCAN": 4.72, "HSE06": 4.83, "DD-PBE0": 5.46, "HISS": 5.55, "HSE06, relaxed": 4.84}, "of_which_the_images'_correction_in_r²SCAN_eV": 0.11}, {"charge": "0", "starting_structures": "30, of which 3 gave electrons to the conduction band", "trapped_electrons": {"of_the_highest_filled_level": "Ga with 3 O has 23% (and gains 0.69 e), Ga with 4 O has 15% (and gains 0.49 e)", "closest_of_those_metals": "Ga–Ga at 2.48 Å, against 3.08 in the perfect film"}, "film's_change": {"furthest_move": "Ga by 0.40 Å"}, "atoms_within_3.5_Å_xyz": "Ga 0.86 1.13 0.61; Ga 0.85 -1.34 0.81; Ga -1.98 1.00 -0.44; Ga 0.18 -0.95 -2.08; O -0.91 1.99 0.73; O -1.45 -0.03 -1.91; O 1.51 -1.66 -0.97; O -0.84 -1.08 2.28; O 1.08 0.80 -2.40; O 1.31 1.05 2.46; O -3.09 -0.09 0.51; O 1.85 2.55 0.08; O 0.01 -3.03 0.91; O -0.92 -2.67 -1.85; Ga -2.54 -0.38 2.27; O 2.32 -1.66 1.95", "trapped_electrons'_Kohn–Sham_level_eV": {"r²SCAN": -1.46, "HSE06": -2.19, "DD-PBE0": -3.33, "HISS": -2.84, "HSE06, relaxed": -2.2}, "formation_energy_eV": {"r²SCAN": 3.83, "HSE06": 3.66, "DD-PBE0": 3.78, "HISS": 4.06, "HSE06, relaxed": 3.66}}], "level_(+2/0)_from_the_conduction_edge_eV": {"r²SCAN": -0.03, "HSE06": -0.26, "DD-PBE0": -0.76, "HISS": -0.56, "HSE06, relaxed": -0.28}, "stable_charge_at_the_conduction_edge,_before_any_hop": {"r²SCAN": "0", "HSE06": "0", "DD-PBE0": "0", "HISS": "0", "HSE06, relaxed": "0"}, "those_methods_agree_on_it": true, "levels_with_every_charge_at_the_chosen_site_eV": {"(+2/0)": {"r²SCAN": -0.41, "HSE06": -0.61, "DD-PBE0": -1.07, "HISS": -0.81, "HSE06, relaxed": -0.63}, "(+2/+1)": {"r²SCAN": 0.07, "HSE06": -0.05, "DD-PBE0": -0.46, "HISS": -0.12, "HSE06, relaxed": -0.07}, "(+1/0)": {"r²SCAN": -0.89, "HSE06": -1.17, "DD-PBE0": -1.68, "HISS": -1.49, "HSE06, relaxed": -1.19}}, "correlation_energy_U_there,_the_second_electron's_level_less_the_first's_eV": {"r²SCAN": -0.96, "HSE06": -1.12, "DD-PBE0": -1.23, "HISS": -1.37, "HSE06, relaxed": -1.11}, "note_on_the_runs": "A run of rough relaxations has up to four, with the time of all and the steps of the longest.", "run_times": ["rough r²SCAN relaxations of a search, in our DFT code, 29 runs (179 to 180 atoms): 61 to 633 s each on 8 vCPUs (AMD EPYC).", "relaxations with a learned potential, and not DFT, 2 runs (179 atoms): 6 to 7 s each on one shared H100.", "r²SCAN relaxation and single point, in our DFT code, 4 runs (179 atoms): 244 to 483 s each on 8 vCPUs (AMD EPYC).", "single points in HSE06, DD-PBE0, HISS, with the search for lower states, in our DFT code, 4 runs (179 to 180 atoms): 41 to 58 s each on one H200.", "HSE06 relaxation and single point, in our DFT code, 4 runs (179 to 180 atoms): 18 to 27 s each on one H200.", "rough r²SCAN relaxations of a search, in our DFT code (179 atoms): 157 s on 4 vCPUs (AMD EPYC).", "single points in HSE06, DD-PBE0, HISS, with the search for lower states, in our DFT code (179 atoms): 167 s on one H100.", "HSE06 relaxation and single point, in our DFT code (179 atoms): 59 s on one H100.", "the molecule O₂ in each method, in our DFT code (2 atoms): 46 s on one H200.", "r²SCAN force constants by finite differences, in our DFT code (180 atoms): 245 s on 8 vCPUs (AMD EPYC).", "rough r²SCAN relaxations of a search, in our DFT code (180 atoms): 8 s on one H200.", "r²SCAN relaxation and single point, in our DFT code (180 atoms): 11 s on one H200.", "single points in r²SCAN, HSE06, DD-PBE0, HISS, with the search for lower states, in our DFT code (180 atoms): 122 s on one H200.", "single points in HSE06, with the search for lower states, in our DFT code (180 atoms): 39 s on one H200."]}